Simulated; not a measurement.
{"formula": "Rb2GeTeS2", "space_group": "C2/m", "property": "electric field gradients and quadrupole couplings", "method": {"name": "r²SCAN+rVV10", "program": "dft", "known_error": "In our tests on 74 crystals, 83 quadrupole couplings of various elements lay typically 10% from the measured ones, and within 25% four times in five, though small ones can be far off."}, "notes": ["The gradients are for atoms at rest. Vzz is the tensor's principal value of largest size. A coupling is the size of eQVzz/h, for the isotope's tabulated quadrupole moment Q (Stone, IAEA, INDC(NDS)-0833, 2021). A site's number counts its element's sites in the structure's order.", "Spin–orbit coupling is left out, which can move the gradients at and beside Te. In our tests it moved some heavy elements' by next to nothing, and Bi's in Bi₂Se₃ by over half.", "The remaining notes are on the crystal's structure and ground state.", "The gap in r²SCAN+rVV10 is typically 20 to 30% too narrow, by our tests."], "caution": "Some of these results are doubtful; see the notes after them.", "structure": {"cell": {"a": 13.689, "b": 7.109, "c": 10.054, "beta": 125.42}, "sites": [["Rb", "4i", 0.0725, 0, 0.3619], ["Rb", "4i", 0.2701, 0, 0.1462], ["Ge", "4i", 0.3832, 0, 0.8198], ["Te", "4i", 0.4012, 0, 0.5838], ["S", "4g", 0, 0.262, 0], ["S", "4i", 0.2082, 0, 0.7732]], "relaxed_in": "r²SCAN+rVV10", "starting_structure": "a calculated one from the Open Quantum Materials Database"}, "values": {"sites": {"Rb1": {"Vzz_1e21_V_per_m2": 3.64, "asymmetry": 0.76, "Vzz_axis": "at 57° to its shortest bond (to S)", "isotope": "87Rb", "quadrupole_coupling_size_MHz": 11.8, "highest_NQR_line_MHz": 6.42}, "Rb2": {"Vzz_1e21_V_per_m2": -1.93, "asymmetry": 0.97, "Vzz_axis": "at 32° to its shortest bond (to S)", "isotope": "87Rb", "quadrupole_coupling_size_MHz": 6.22, "highest_NQR_line_MHz": 3.56}, "Ge": {"Vzz_1e21_V_per_m2": -9.21, "asymmetry": 0.7, "isotope": "73Ge", "quadrupole_coupling_size_MHz": 43.6, "highest_NQR_line_MHz": 6.97}, "Te": {"Vzz_1e21_V_per_m2": 68.2, "asymmetry": 0.02}, "S1": {"Vzz_1e21_V_per_m2": -14.6, "asymmetry": 0.45, "isotope": "33S", "quadrupole_coupling_size_MHz": 24.6, "highest_NQR_line_MHz": 12.7}, "S2": {"Vzz_1e21_V_per_m2": 16.1, "asymmetry": 0.14, "isotope": "33S", "quadrupole_coupling_size_MHz": 27.0, "highest_NQR_line_MHz": 13.6}}}, "ground_state": {"method": "r²SCAN+rVV10", "program": "dft", "energy_above_hull_meV_per_atom": 10, "magnetic_order": "none"}, "notes_on_the_results": {"notes": ["Where the asymmetry is near 1, Vzz's sign and axis say little.", "The remaining notes are on the crystal's structure and ground state.", "The crystal's relaxation began in space group P-1 with 12 atoms in the primitive cell, and ended within 0.03 Å of the higher symmetry of space group C2/m."]}, "run_times": {"this_property": ["r²SCAN+rVV10 single point with electric field gradients (12 atoms, 120 k-points): 14 s on 16 vCPUs (Intel Xeon)."]}}